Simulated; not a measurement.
{"series": "WS₂ on MoS₂, antiparallel", "what_changes": "the density of added electrons", "about": "These values are gathered from the members' own records, and the series may have further members that aren't given here. A pair of members is compared in the methods that have both. The methods disagree on it if two put it in opposite orders, each by more than any stated margin, and it's otherwise too close to tell if one is within that margin. Signs are counted likewise. A percentage is null where the mean size is within the margin. Agreement between methods doesn't show that they're right.", "quantities": [{"quantity": "the potential's step in the first hollow (AbA BaB), in mV", "methods_and_checks": ["Plane-wave PAW DFT in VASP, for free-standing layers with static nuclei, each in its method's own structure. Each layer's type of structure is assumed, and it may never have been made in that form. A stacking's letters are its planes' sites from the bottom, with capitals for the anions and a space between layers. A step is the electrostatic potential in the vacuum above less that below. With carriers, r²SCAN+rVV10's steps are 38% off those measured in bilayers over one gate, and mostly too high. The atoms are held."], "members": [{"member": "−3×10¹³ electrons/cm²", "r²SCAN+rVV10": 88.8, "LDA": 65.5}, {"member": "−1×10¹³ electrons/cm²", "r²SCAN+rVV10": 53.8, "LDA": 49.9}, {"member": "−0.3×10¹³ electrons/cm²", "r²SCAN+rVV10": 38.2, "LDA": 43.7}, {"member": "0×10¹³ electrons/cm²", "r²SCAN+rVV10": 30.9, "LDA": 41.0}, {"member": "+0.3×10¹³ electrons/cm²", "r²SCAN+rVV10": 61.6, "LDA": 50.5}, {"member": "+1×10¹³ electrons/cm²", "r²SCAN+rVV10": 132.6, "LDA": 70.6}, {"member": "+3×10¹³ electrons/cm²", "r²SCAN+rVV10": 281.8, "LDA": 116.1}], "agreement": {"margin": 0.5, "all methods": {"on_each_member's_sign": {"agree": 7, "disagree": 0}, "on_each_pair's_order": {"agree": 19, "disagree": 2}}, "LDA against r²SCAN+rVV10": {"on_each_member's_sign": {"agree": 7, "disagree": 0}, "on_each_pair's_order": {"agree": 21, "disagree": 0}, "mean_difference": -35.8, "mean_absolute_difference_as_percent_of_the_mean_size": 40.9, "mean_absolute_difference_in_changes_between_members_as_percent_of_their_mean_size": 69.8}}}, {"quantity": "the potential's step in the second hollow (AbA CbC), in mV", "methods_and_checks": ["Plane-wave PAW DFT in VASP, for free-standing layers with static nuclei, each in its method's own structure. Each layer's type of structure is assumed, and it may never have been made in that form. A stacking's letters are its planes' sites from the bottom, with capitals for the anions and a space between layers. A step is the electrostatic potential in the vacuum above less that below. With carriers, r²SCAN+rVV10's steps are 38% off those measured in bilayers over one gate, and mostly too high. The atoms are held."], "members": [{"member": "−3×10¹³ electrons/cm²", "r²SCAN+rVV10": 91.0, "LDA": 66.1}, {"member": "−1×10¹³ electrons/cm²", "r²SCAN+rVV10": 54.3, "LDA": 48.2}, {"member": "−0.3×10¹³ electrons/cm²", "r²SCAN+rVV10": 37.6, "LDA": 40.9}, {"member": "0×10¹³ electrons/cm²", "r²SCAN+rVV10": 29.7, "LDA": 37.6}, {"member": "+0.3×10¹³ electrons/cm²", "r²SCAN+rVV10": 62.0, "LDA": 52.7}, {"member": "+1×10¹³ electrons/cm²", "r²SCAN+rVV10": 137.3, "LDA": 82.1}, {"member": "+3×10¹³ electrons/cm²", "r²SCAN+rVV10": 305.8, "LDA": 139.2}], "agreement": {"margin": 0.5, "all methods": {"on_each_member's_sign": {"agree": 7, "disagree": 0}, "on_each_pair's_order": {"agree": 21, "disagree": 0}}, "LDA against r²SCAN+rVV10": {"on_each_member's_sign": {"agree": 7, "disagree": 0}, "on_each_pair's_order": {"agree": 21, "disagree": 0}, "mean_difference": -35.8, "mean_absolute_difference_as_percent_of_the_mean_size": 38.1, "mean_absolute_difference_in_changes_between_members_as_percent_of_their_mean_size": 61.9}}}, {"quantity": "the energy of the second hollow (AbA CbC) over the first hollow (AbA BaB), in meV per cell", "methods_and_checks": ["Plane-wave PAW DFT in VASP, for free-standing layers with static nuclei, each in its method's own structure. Each layer's type of structure is assumed, and it may never have been made in that form. A stacking's letters are its planes' sites from the bottom, with capitals for the anions and a space between layers. A step is the electrostatic potential in the vacuum above less that below. With carriers, r²SCAN+rVV10's steps are 38% off those measured in bilayers over one gate, and mostly too high. The atoms are held."], "members": [{"member": "−3×10¹³ electrons/cm²", "r²SCAN+rVV10": 16.5, "LDA": 28.47}, {"member": "−1×10¹³ electrons/cm²", "r²SCAN+rVV10": 16.4, "LDA": 27.95}, {"member": "−0.3×10¹³ electrons/cm²", "r²SCAN+rVV10": 16.32, "LDA": 27.69}, {"member": "0×10¹³ electrons/cm²", "r²SCAN+rVV10": 16.28, "LDA": 27.58}, {"member": "+0.3×10¹³ electrons/cm²", "r²SCAN+rVV10": 16.27, "LDA": 27.71}, {"member": "+1×10¹³ electrons/cm²", "r²SCAN+rVV10": 16.24, "LDA": 28.02}, {"member": "+3×10¹³ electrons/cm²", "r²SCAN+rVV10": 16.28, "LDA": 28.85}]}, {"quantity": "the energy of the bridge over the first hollow (AbA BaB), in meV per cell"}]}